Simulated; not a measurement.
{"formula": "Zr2CuGe4", "space_group": "Cmcm", "property": "phonon spectrum", "method": {"name": "harmonic phonons by finite displacements in r²SCAN", "program": "The DFT code for the forces and phonopy 4.13 for the interpolation, with our own scripts for the force constants and sums", "known_error": "In our tests on crystals that r²SCAN makes metals without moments, the entropy at 298 K was typically 2% from the measured one and at worst 13% too low (13 crystals), the highest optical frequency at Γ, without any longitudinal shift, typically 4% and at worst 14% (14), and the zone's boundary wasn't tested."}, "notes": ["The force constants are from frozen waves at 6 distinct wavevectors, on a superlattice that is at least 7 Å across. One 10.5 Å across wasn't run, since it might have passed our limits on one calculation's memory, time or number of runs.", "The electrons are smeared by 0.15 eV, which weakens any anomaly that comes from the Fermi surface.", "On a superlattice under 10 Å across the displacements may be off by 5% or more, since it has few of the long waves on which they rest.", "The sums over the modes are given whether or not the crystal survives to each temperature, and leave out anharmonicity, thermal expansion and the electrons' part.", "The k-points can move a metal's low modes far: in our tests a denser mesh raised one by half in one metal, and made a large imaginary one real in another.", "An instability that the Fermi surface causes between the calculated wavevectors could be missed, as could a weak one to a uniform strain.", "The Debye temperature is that of a Debye spectrum with the same mean frequency, and can lie far from the usual one, which rests on the sound waves.", "The dispersion's lines are in the reciprocal axes of the conventional cell, and run from Γ up to the wave that doubles the primitive cell. A point with * is interpolated, which is least sure for the lowest branches, and can make a real mode imaginary. On a superlattice under 10 Å across, a low mode with * can be off by half or more, as one was in our test of HfVGe.", "Wavevectors q are in the reciprocal axes of the conventional cell. After ≡ comes the shortest equivalent one."], "structure": {"cell": {"a": 3.798, "b": 33.625, "c": 3.776}, "sites": [["Zr", "4c", 0, 0.0479, 0.25], ["Zr", "4c", 0, 0.322, 0.25], ["Cu", "4c", 0, 0.7499, 0.25], ["Ge", "4c", 0, 0.2035, 0.25], ["Ge", "4c", 0, 0.4737, 0.25], ["Ge", "4c", 0, 0.6133, 0.25], ["Ge", "4c", 0, 0.8864, 0.25]], "relaxed_in": "r²SCAN", "starting_structure": "a calculated one from the Materials Project"}, "values": {"has_imaginary_modes": false, "highest_frequency_cm-1": 259, "optical_frequencies_at_gamma_cm-1": [62, 63, 67, 68, 88, 93, 103, 103, 106, 111, 115, 119, 134, 155, 157, 159, 161, 163, 166, 167, 168, 169, 172, 175, 175, 179, 185, 195, 203, 221, 224, 233, 233, 238, 238, 239, 246, 247, 257], "frequencies_at_zone_boundary_cm-1": {"q = (1, 0, 0) ≡ (0, 1, 0)": [33, 33, 35, 36, 47, 49, 86, 88, 91, 92, 111, 114, 114, 119, 119, 126, 155, 157, 159, 161, 165, 165, 166, 167, 169, 171, 175, 176, 178, 189, 190, 212, 212, 226, 232, 233, 238, 238, 239, 247, 247, 257], "q = (1/2, 1/2, 0)": [75, 92, 92, 121, 123, 123, 128, 132, 134, 147, 147, 147, 148, 148, 151, 171, 172, 174, 176, 179, 186, 187, 189, 190, 190, 191, 193, 194, 198, 202, 203, 203, 204, 205, 210, 211, 211, 222, 222, 228, 238, 238], "q = (0, 0, 1/2)": [91, 91, 108, 108, 123, 123, 126, 126, 136, 136, 147, 147, 148, 148, 151, 151, 176, 176, 176, 176, 179, 179, 189, 189, 190, 190, 198, 198, 200, 200, 203, 203, 206, 206, 211, 211, 222, 222, 238, 238, 239, 239], "q = (1, 0, 1/2) ≡ (0, 1, 1/2)": [91, 91, 108, 108, 123, 123, 128, 128, 133, 133, 147, 147, 148, 148, 151, 151, 176, 176, 176, 176, 179, 179, 190, 190, 191, 191, 197, 197, 200, 200, 203, 203, 205, 205, 211, 211, 222, 222, 238, 238, 239, 239], "q = (1/2, 1/2, 1/2)": [96, 96, 103, 103, 110, 110, 112, 112, 115, 115, 130, 130, 141, 141, 144, 144, 145, 145, 156, 156, 161, 161, 164, 164, 169, 169, 173, 173, 208, 208, 216, 216, 224, 224, 229, 229, 242, 242, 255, 255, 259, 259]}, "dispersion_cm-1": {"(ζ, 0, 0)": {"ζ = 0": [0, 0, 0, 62, 63, 67, 68, 88, 93, 103, 103, 106, 111, 115, 119, 134, 155, 157, 159, 161, 163, 166, 167, 168, 169, 172, 175, 175, 179, 185, 195, 203, 221, 224, 233, 233, 238, 238, 239, 246, 247, 257], "ζ = 1/2*": [75, 92, 92, 121, 123, 123, 130, 130, 135, 146, 147, 148, 148, 148, 151, 171, 172, 174, 176, 179, 186, 187, 189, 190, 190, 191, 193, 194, 198, 202, 202, 203, 204, 205, 210, 210, 211, 222, 222, 228, 238, 238], "ζ = 1": [33, 33, 35, 36, 47, 49, 86, 88, 91, 92, 111, 114, 114, 119, 119, 126, 155, 157, 159, 161, 165, 165, 166, 167, 169, 171, 175, 176, 178, 189, 190, 212, 212, 226, 232, 233, 238, 238, 239, 247, 247, 257]}, "(0, ζ, 0)": {"ζ = 0": [0, 0, 0, 62, 63, 67, 68, 88, 93, 103, 103, 106, 111, 115, 119, 134, 155, 157, 159, 161, 163, 166, 167, 168, 169, 172, 175, 175, 179, 185, 195, 203, 221, 224, 233, 233, 238, 238, 239, 246, 247, 257], "ζ = 1/2*": [17, 17, 24, 50, 50, 70, 78, 79, 98, 99, 108, 109, 113, 114, 119, 131, 155, 157, 159, 161, 163, 166, 167, 168, 169, 172, 175, 175, 179, 187, 193, 206, 218, 225, 233, 233, 238, 238, 239, 246, 247, 257], "ζ = 1": [33, 33, 35, 36, 47, 49, 86, 88, 91, 92, 111, 114, 114, 119, 119, 126, 155, 157, 159, 161, 165, 165, 166, 167, 169, 171, 175, 176, 178, 189, 190, 212, 212, 226, 232, 233, 238, 238, 239, 247, 247, 257]}, "(0, 0, ζ)": {"ζ = 0": [0, 0, 0, 62, 63, 67, 68, 88, 93, 103, 103, 106, 111, 115, 119, 134, 155, 157, 159, 161, 163, 166, 167, 168, 169, 172, 175, 175, 179, 185, 195, 203, 221, 224, 233, 233, 238, 238, 239, 246, 247, 257], "ζ = 1/4*": [69, 74, 77, 77, 100, 101, 107, 113, 125, 130, 130, 132, 138, 143, 145, 153, 156, 158, 160, 161, 163, 165, 165, 176, 176, 177, 179, 182, 190, 192, 194, 205, 215, 218, 218, 229, 229, 238, 239, 240, 246, 255], "ζ = 1/2": [91, 91, 108, 108, 123, 123, 126, 126, 136, 136, 147, 147, 148, 148, 151, 151, 176, 176, 176, 176, 179, 179, 189, 189, 190, 190, 198, 198, 200, 200, 203, 203, 206, 206, 211, 211, 222, 222, 238, 238, 239, 239]}}, "density_of_states": {"bin_width_cm-1": 20, "percent_of_modes": [0, 0, 1, 2, 6, 9, 12, 15, 15, 12, 11, 9, 8]}, "mean_frequency_cm-1": 168, "mean_frequency_by_element_cm-1": {"Zr": 175, "Cu": 159, "Ge": 167}, "debye_temperature_of_the_mean_frequency_K": 323, "widest_gap_cm-1": 0, "zero_point_energy_meV_per_atom": 31.3, "vibrational_free_energy_meV_per_atom": {"50 K": 31, "100 K": 28, "200 K": 11, "298 K": -18, "600 K": -147, "1000 K": -379}, "vibrational_entropy_J_per_K_mol_atoms": {"50 K": 2.2, "100 K": 9.6, "200 K": 23.0, "298 K": 32.1, "600 K": 49.0, "1000 K": 61.6}, "isochoric_heat_capacity_J_per_K_mol_atoms": {"50 K": 5.9, "100 K": 15.6, "200 K": 22.0, "298 K": 23.5, "600 K": 24.6, "1000 K": 24.8}, "isochoric_specific_heat_at_298_K_J_per_g_K": 0.307, "mean_on_site_force_constant_N_per_m": {"Zr": 174, "Cu": 104, "Ge": 130}, "rms_displacement_along_one_axis_at_298_K_Å": {"Zr": 0.062, "Cu": 0.082, "Ge": 0.073}, "rms_displacement_along_one_axis_at_0_K_Å": {"Zr": 0.034, "Cu": 0.043, "Ge": 0.039}, "rms_displacement_by_axis_at_298_K_Å": {"Zr": {"a": 0.062, "b": 0.063, "c": 0.062}, "Cu": {"a": 0.081, "b": 0.083, "c": 0.081}, "Ge": {"a": 0.07, "b": 0.081, "c": 0.069}}}, "ground_state": {"method": "r²SCAN", "program": "dft", "energy_above_hull_meV_per_atom": 0, "magnetic_order": "none"}, "notes_on_the_results": {"notes": ["The zone's boundary is listed only where a wave doubles the cell. The softest mode there has 49% of its kinetic energy on Ge, 30% on Zr and 22% on Cu, and moves the atoms mostly along c.", "The spectrum has no gap wider than 6 cm⁻¹."]}, "run_times": {"this_property": ["r²SCAN single point, 61 runs: from 37 s (14 atoms, 448 k-points) to 5.8 min (28 atoms, 224 k-points) on 16 vCPUs, summing to 1.8 h.", "phonopy, phonon spectrum and thermal properties from given force constants (14 atoms): 2 s on 4 vCPUs (AMD EPYC).", "phonopy, phonon density of states from given force constants (14 atoms): 2 s on 4 vCPUs (AMD EPYC).", "phonopy, phonon dispersion from given force constants (14 atoms): 1 s on 4 vCPUs (AMD EPYC).", "Together these used 29 vCPU-hours."]}}